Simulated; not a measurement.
{"formula": "Ni2InGa", "space_group": "P4/mmm", "property": "orbital make-up of the electronic states", "method": {"name": "r²SCAN, with Löwdin's projections of the states", "program": "our DFT code", "known_error": "In our tests on 61 crystals, our DFT code and VASP agreed within 0.05 eV on a centre and 1 point on a share nine times in ten, but another choice of orbitals often changes a share by 10 to 60% of itself, and typically moves a centre by 0.1 eV, or by 0.3 for an early metal's d and 0.7 for a metal's p."}, "notes": ["Our DFT code projects the states on free atoms' orbitals, made orthogonal by Löwdin's method, and our own script averages over energy, so counts and shares are approximate.", "A shell's centre is the mean energy of the middle 80% of its filled states, over all its element's atoms, and its marks are the means around their 10% and 90% points. Its count includes its share of the bonds, so a formally empty shell has one too.", "Energies are from the Fermi level, and states are counted down to −12 eV, or −17 for In 5s, In 5p, Ga 4s and Ga 4p. A shell may have gaps between its marks, so its centre is a mean and needn't be a level. Weight in a distant band can pull a mark far out, and the centre too.", "Densities of states are of both spins, and are converged to about 5%, except beside narrow peaks and in dips. Those at the Fermi level are averaged over about 0.1 eV, so beside a steep edge they take in its tail.", "The rest of the states lies in shells that aren't named, such as most elements' outer s, or in no orbital, as between the atoms. Most metals' empty p shells aren't projected on, so their neighbours' counts and shares take in part of that weight.", "These states are calculated without spin–orbit coupling, which would split In 5p."], "structure": {"cell": {"a": 2.942, "c": 6.257}, "sites": [["Ni", "2g", 0, 0, 0.2855], ["In", "1c", 0.5, 0.5, 0], ["Ga", "1d", 0.5, 0.5, 0.5]], "relaxed_in": "r²SCAN", "starting_structure": "a calculated one from the Alexandria database"}, "values": {"filled_shells": {"Ni 3d": {"electrons_per_atom": 9.0, "centre_eV": -1.93, "lower_mark_eV": -3.5, "upper_mark_eV": -0.9}, "In 5s": {"electrons_per_atom": 1.0, "centre_eV": -6.89, "lower_mark_eV": -10.2, "upper_mark_eV": -3.5}, "In 5p": {"electrons_per_atom": 2.3, "centre_eV": -4.33, "lower_mark_eV": -8.8, "upper_mark_eV": -1.1}, "Ga 4s": {"electrons_per_atom": 1.1, "centre_eV": -7.6, "lower_mark_eV": -10.6, "upper_mark_eV": -3.9}, "Ga 4p": {"electrons_per_atom": 2.4, "centre_eV": -4.48, "lower_mark_eV": -8.8, "upper_mark_eV": -1.3}}, "states_at_the_fermi_level_per_eV_per_atom": 0.42, "mean_states_per_eV_per_atom_in_ranges_from_the_fermi_level": {"−1.5 to 0 eV": 1.06, "−0.3 to 0 eV": 0.5, "0 to 0.3 eV": 0.36, "0 to 1.5 eV": 0.25}, "shares_at_the_fermi_level_percent": {"Ni 3d": 59, "In 5p": 15, "Ga 4p": 13, "In 5s": 3, "Ga 4s": 2, "the rest": 7}, "states_at_the_fermi_level_per_eV_per_atom_of_its_element": {"Ni 3d": 0.5, "In 5s": 0.047, "In 5p": 0.26, "Ga 4s": 0.038, "Ga 4p": 0.23}}, "ground_state": {"method": "r²SCAN", "program": "our DFT code", "energy_above_hull_meV_per_atom": 74, "magnetic_order": "none"}, "notes_on_the_results": {"notes": ["Within 1.5 eV of the Fermi level the density of states, per eV and atom and averaged over about 0.1 eV, is highest (3.13) at the lower end of that range. Within 1.5 eV of the Fermi level it is lowest (0.17) at +1.10 eV.", "The remaining notes are on the crystal's structure and ground state.", "Another structure of this formula, one from Alexandria in space group P6_3/mmc, lies 53 meV per atom below the crystal."]}, "run_times": {"this_property": ["Our DFT code, r²SCAN single point with density of states (4 atoms, 864 k-points, 5,324-point k-mesh for the density of states): 39 s on 4 vCPUs (Intel Xeon)."]}}